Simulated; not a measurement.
{"series": "Loss of X from Si(OEt)X3 as a radical, in the gas", "what_changes": "the ligand X", "about": "These values are gathered from the members' own records, and the series may have further members that aren't given here. A pair of members is compared in the methods that have both. The methods disagree on it if two put it in opposite orders, each by more than any stated margin, and it's otherwise too close to tell if one is within that margin. Signs are counted likewise. A percentage is null where the mean size is within the margin. Agreement between methods doesn't show that they're right.", "quantities": [{"quantity": "the reaction's enthalpy at 298 K, in kJ/mol", "methods_and_checks": ["Single points, in Gaussian bases, on PBE0-D3(BJ) structures, with shared vibrational and spin–orbit terms. CCSD(T) is in a triple-zeta basis, with MP2's correction to quadruple zeta. A member may never have been made. The check that follows covers only the members that are marked as within it. On 36 measured main-group bond enthalpies (nearly all to H, halogens or alkyls, and none of them to Ga or In), ωB97M-V is off by a mean of 10 kJ/mol (3.1%), and passes the marks that were set beforehand."], "members": [{"member": "SiH3(OEt) (X = H)", "note": "It's within the check.", "ωB97M-V": 389.0, "PBE0-D3(BJ)": 365.9, "r²SCAN-D4": 367.2, "ωB97M(2)": 388.6, "CCSD(T)": 387.9}, {"member": "SiMe3(OEt) (X = Me)", "note": "It's within the check.", "ωB97M-V": 399.2, "PBE0-D3(BJ)": 376.0, "r²SCAN-D4": 359.8, "ωB97M(2)": 396.3, "CCSD(T)": 388.5}, {"member": "SiF3(OEt) (X = F)", "note": "It's within the check.", "ωB97M-V": 684.6, "PBE0-D3(BJ)": 656.3, "r²SCAN-D4": 665.7, "ωB97M(2)": 678.8, "CCSD(T)": 688.4}, {"member": "Si(NMe2)3(OEt) (X = NMe2, dimethylamido)", "ωB97M-V": 428.7, "PBE0-D3(BJ)": 396.4, "r²SCAN-D4": 379.7, "ωB97M(2)": 425.8, "CCSD(T)": 423.2}, {"member": "Si(OMe)3(OEt) (X = OMe, methoxo)", "ωB97M-V": 520.9, "PBE0-D3(BJ)": 487.3, "r²SCAN-D4": 481.1, "ωB97M(2)": 520.0, "CCSD(T)": 525.8}], "agreement": {"margin": 4.0, "all methods": {"on_each_member's_sign": {"agree": 5, "disagree": 0}, "on_each_pair's_order": {"agree": 9, "disagree": 1}}, "PBE0-D3(BJ) against ωB97M-V": {"on_each_member's_sign": {"agree": 5, "disagree": 0}, "on_each_pair's_order": {"agree": 10, "disagree": 0}, "mean_difference": -28.1, "mean_absolute_difference_as_percent_of_the_mean_size": 5.8, "mean_absolute_difference_in_changes_between_members_as_percent_of_their_mean_size": 4.2}, "r²SCAN-D4 against ωB97M-V": {"on_each_member's_sign": {"agree": 5, "disagree": 0}, "on_each_pair's_order": {"agree": 9, "disagree": 1}, "mean_difference": -33.8, "mean_absolute_difference_as_percent_of_the_mean_size": 7.0, "mean_absolute_difference_in_changes_between_members_as_percent_of_their_mean_size": 11.0}, "ωB97M(2) against ωB97M-V": {"on_each_member's_sign": {"agree": 5, "disagree": 0}, "on_each_pair's_order": {"agree": 10, "disagree": 0}, "mean_difference": -2.58, "mean_absolute_difference_as_percent_of_the_mean_size": 0.5, "mean_absolute_difference_in_changes_between_members_as_percent_of_their_mean_size": 1.8}, "CCSD(T) against ωB97M-V": {"on_each_member's_sign": {"agree": 5, "disagree": 0}, "on_each_pair's_order": {"agree": 9, "disagree": 0, "too_close_to_tell": 1}, "mean_difference": -1.72, "mean_absolute_difference_as_percent_of_the_mean_size": 1.1, "mean_absolute_difference_in_changes_between_members_as_percent_of_their_mean_size": 5.7}}}, {"quantity": "the length of the bond that breaks, in Å", "methods_and_checks": ["Relaxed in PBE0-D3(BJ), in the DFT code. On 33 measured gas-phase bond lengths, PBE0-D3(BJ) is off by a mean of 0.009 Å (0.5%), and passes the marks that were set beforehand."], "members": [{"member": "SiH3(OEt) (X = H)", "PBE0-D3(BJ)": 1.489}, {"member": "SiMe3(OEt) (X = Me)", "PBE0-D3(BJ)": 1.87}, {"member": "SiF3(OEt) (X = F)", "PBE0-D3(BJ)": 1.574}, {"member": "Si(NMe2)3(OEt) (X = NMe2, dimethylamido)", "PBE0-D3(BJ)": 1.718}, {"member": "Si(OMe)3(OEt) (X = OMe, methoxo)", "PBE0-D3(BJ)": 1.626}]}]}